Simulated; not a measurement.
{"step": "Rh(Me-amd)(CO)2* → Rh(Me-amd)(CO)* + CO*", "covered_by": "Me-amd*, 3 in the cell, or 1.9 a nm²", "abbreviations": {"Me-amd": "N,N'-dimethylacetamidinate, C4H9N2"}, "face": "Rh(111)", "about": "Part of a network of reactions for the thermal atomic layer deposition of Rh on itself. The slab was cut from the crystal at rev-vdW-DF2's lattice (a = 3.811 Å), and is 6.6 Å thick, with its lowest 50% of atoms held. In rev-vdW-DF2's tests of this slab with Cl, CO and an adatom, a finer k-mesh than the energies' moved an energy of adsorption by up to 0.01 eV (0.6%), a wider cell (where the site was the same) by 0.04 eV (2.1%), and more held layers by 0.06 eV (3.0%), where the percentages are of those energies' mean size. The clean slab has no moment in rev-vdW-DF2, but r²SCAN+rVV10 has a magnetic state that is 3 meV an atom lower, which isn't used.", "method": "Plane-wave PAW DFT in our DFT code. rev-vdW-DF2 made the structures and vibrations, from starts that learned potentials proposed, and r²SCAN+rVV10, optB88-vdW and RPBE are single points on those structures. optB88-vdW is close kin to rev-vdW-DF2, so their agreement shows little. RPBE has no dispersion, so it binds large fragments too weakly, to the slab and to each other. A star marks what is adsorbed. Energies are electronic, with no zero-point energy unless they say so. PET-MAD ran with D3 dispersion. The slab is Rh100, with its lowest 50 atoms held, in a cell of 1.57 nm² by 25 Å, with a dipole correction. Its k-mesh is 2×2 shifted for structures and 3×3 for energies, which are extrapolated from a Gaussian smearing of 0.2 eV. Each energy had a search for lower electronic states. rev-vdW-DF2's also tested for a magnet, and the other methods have spin only where it found one. In a bond or a structure the slab's atoms are marked (s) and the layer's (l), and z is from the slab's highest atom under the layer alone. Atoms count as bonded within 1.22 times the sum of their covalent radii plus 0.1 Å, and hollows of different stacking aren't told apart. Wavenumbers are with the slab held still, so by the reduced mass the stretch of a bond to one of its atoms is too low, by up to about half where that atom is much the lighter. The layer is held still too, so the stretch of a heavy atom's bond to one of its light atoms can be several times too low. The layer's copies are spectators, and whatever the equation names is added to them. Every structure has that same count, which stay whole on the slab but are arranged anew, and its energy is taken against the layer alone, as its own search arranged it, which needn't be the lowest way. What is added can squeeze the spectators into the rest of a small cell, which can cost more than on a wide face at this coverage. Only a metal atom that is added, bare or in a complex, may bond to spectators, and not if one of its ligands is their like. Any other bond to one counts as another species, and so as another step. Whether such a layer would form, or last at a process's temperature, isn't tested here. Each reactant and product is at its lowest found, in a cell of its own with the whole layer. But Rh(Me-amd)(CO)2* was sought by landing the free molecule, so a lower form may lie behind a barrier. A path may pass through such a form, and the values still count from the given one.", "the_layer_alone_in_rev-vdW-DF2": {"copies_by_their_bonds": {"N to 1 Rh (×2)": 3}}, "search": "The learned potential PET-MAD began 18 scans and 40 guesses with the bonds half made, tried tops in 64 further arrangements of the spectators, and refined the lowest. DFT tried 3 of its lowest paths, and a lower one may exist. Moves between sites, of the spectators too, are taken to be faster than the step.", "known_errors": ["Against 15 barriers of small molecules on Ru, Rh, Ir and NiAl, derived from measurements (three are those of functionals that match molecular beams, one of them RPBE), the mean absolute error was 0.41 eV (46% of the mean size) in rev-vdW-DF2, 0.50 (55%) in r²SCAN+rVV10, 0.35 (39%) in optB88-vdW and 0.16 (18%) in RPBE. On average rev-vdW-DF2 put the 7 from the gas 0.56 eV (77%) too low, the 5 splittings on the surface 0.29 eV (31%) too low and the 3 recombinations 0.28 eV (22%) too high. In rev-vdW-DF2, 29 differences between them of over 0.2 eV (0.87 on average) were 58% off, and 86% had the right sign. So rev-vdW-DF2 missed our pass mark (0.2 eV and 25%, with differences under 50% off and 85% right in sign). RPBE met it. Trends between faces are barely tested. No measured case had a halogen, a precursor or a large ligand, or was on Mo or a silicide.", "In all 26 whole reactions that were checked against tabulated enthalpies (of metal halides, carbonyls and RuO₄), all four methods put the way from the gaseous precursor to the film too far uphill, by a mean 1.6 to 1.9 eV a molecule (47% to 57% of the mean size). Their spread doesn't show this error, and how it's shared among the steps is unknown.", "That check is of clean faces. Among spectators only two values were checked, water's binding among O on Ru and CO's barrier to burning among O on Rh (with 0.44 of a layer, against the measured 0.5), and the mean absolute error was 0.18 eV (20% of the mean size) in rev-vdW-DF2, 0.33 (37%) in r²SCAN+rVV10, 0.18 (21%) in optB88-vdW and 0.27 (30%) in RPBE. These are too few for a pass.", "A lower arrangement may exist. A fragment that is no step's reactant has seldom had such a start.", "Of 161 random states and tops on covered faces, a search twice as long from another seed found one lower by over 0.1 eV for 29 (18%), by 1.12 eV at most, and only a higher one for 25. It found one for 1 of the 2 that had none.", "In 14 random cases with no spin in the narrower cells, VASP's r²SCAN+rVV10 gave the saddles' heights over their two ends within 0.008 eV of this program's on average (1.0% of their mean size), and 0.04 eV at worst."], "outcome": "The top is a saddle that was converged on DFT's forces, with a negative curvature along its mode. DFT relaxations from its two sides gave the structures before and after it. Those could stop at 0.05 eV/Å, so either may be a shelf and no true minimum.", "top_above_the_reactants_eV": {"covered": {"rev-vdW-DF2": 0.4, "r²SCAN+rVV10": 0.52, "optB88-vdW": 0.32, "RPBE": -0.63, "range": "1.15 eV, 246% of their mean size (0.20 eV without RPBE)"}}, "top_above_the_free_molecule_eV": {"covered": {"rev-vdW-DF2": -2.96, "r²SCAN+rVV10": -3.48, "optB88-vdW": -3.12, "RPBE": -0.64, "range": "2.84 eV, 111% of their mean size (0.52 eV without RPBE)", "signs": "agree"}, "clean": {"rev-vdW-DF2": -3.36, "r²SCAN+rVV10": -3.95, "optB88-vdW": -3.3, "RPBE": -0.58}}, "rise_of_the_top_from_the_clean_face_eV": {"rev-vdW-DF2": 0.41, "r²SCAN+rVV10": 0.47, "optB88-vdW": 0.18, "RPBE": -0.06, "range": "0.53 eV, 189% of their mean size (0.29 eV without RPBE)", "signs": "differ, but only by RPBE's"}, "entrance": "PET-MAD pressed the molecule through the layer onto the slab and lifted it off in several ways, and DFT relaxed only the highest point of the lowest one or two, with the height of its centre held and springs that keep its bonds from stretching far, which can raise it. A point whose layer then moved by over 0.8 Å is passed over, so the easiest way in may be lower. It lay 6.9 Å from the slab, and at -0.38 eV against the free molecule in rev-vdW-DF2. So no clear barrier over the gas was seen, but the potential may hide one further in. The layer moved by up to 0.3 Å in that relaxation, so a point further in may lie higher.", "rates": {"about": "By transition-state theory, at kT/h over the highest in free energy of the top and the two sides, with no tunnelling, diffusion or count of equivalent paths. Where two fragments meet, a constant is per site, and is to be multiplied by both coverages. The adsorbate's atoms vibrate harmonically on a rigid slab, with imaginary modes and those under 50 cm⁻¹ raised to that, which understates the entropy of what is loosely bound. They leave out the layer's own vibrations and the entropy of its arrangements. The products apart have no energy here, so no rise to them is counted.", "°C": [200, 300, 400], "forward": {"rev-vdW-DF2_zero_point_change_to_the_top_eV": -0.01, "rev-vdW-DF2_prefactor_over_the_top_at_300_°C_per_s": "8.9e+13", "log10_rate_constant_per_s": {"rev-vdW-DF2": [9.8, 10.6, 11.1], "r²SCAN+rVV10": [8.4, 9.5, 10.2], "optB88-vdW": [10.7, 11.3, 11.7], "RPBE": [13.0, 13.1, 13.1], "range": [4.6, 3.6, 2.9], "range_without_RPBE": [2.3, 1.8, 1.5]}}, "from_the_gas": {"about": "Of an ideal gas that is trapped at every collision, and then either leaves or takes this step, on 15 sites a nm². It assumes a free way to where the path begins, which may be a ready hole in the layer, so the real chance may be orders of magnitude lower.", "collisions_per_site_and_s_at_10_Pa": [5200.0, 4700.0, 4300.0], "log10_chance_per_collision_if_the_way_in_is_free": {"rev-vdW-DF2": [0.0, 0.0, 0.0], "r²SCAN+rVV10": [0.0, 0.0, 0.0], "optB88-vdW": [0.0, 0.0, 0.0], "RPBE": [-7.4, -7.3, -7.2], "range": [7.4, 7.3, 7.2], "range_without_RPBE": [0.0, 0.0, 0.0]}}}, "in_rev-vdW-DF2": {"apart": {"Rh(Me-amd)(CO)2*": "Rh to 3 Rh; N to 1 Rh (×2); C to 3 Rh"}, "along_the_path": {"before": {"eV_against_the_top_on_the_structures_mesh": -0.25, "parting_Rh1–C17_Å": 2.05, "bonded": "Rh to 3 Rh; C to 1 Rh (×2)"}, "top": {"eV_against_the_top_on_the_structures_mesh": 0.0, "parting_Rh1–C17_Å": 2.73, "bonded": "Rh to 3 Rh; C to 1 Rh (×2)"}, "after": {"eV_against_the_top_on_the_structures_mesh": -0.45, "parting_Rh1–C17_Å": 3.52, "bonded": "Rh to 3 Rh; C to 3 Rh; C to 1 Rh"}}, "at_the_top": {"bonds_to_the_slab_Å": {"Rh1–Rh(s)": [2.55, 2.66, 2.75], "C17–Rh(s)": [1.85], "C19–Rh(s)": [1.96]}, "own_bonds_Å": {"Rh1–N6": 2.06, "C2–N6": 1.44, "Rh1–C7": 2.5, "N6–C7": 1.33, "C7–C8": 1.5, "Rh1–N12": 2.09, "C7–N12": 1.34, "N12–C13": 1.44, "C17–O18": 1.18, "Rh1–C19": 1.98, "C19–O20": 1.19}, "bader_charge_e": -0.43, "bader_charges_e": {"Rh1": 0.52, "C2": 0.36, "N6": -1.09, "C7": 1.01, "C8": 0.01, "N12": -1.06, "C13": 0.37, "C17": 0.85, "O18": -1.14, "C19": 0.78, "O20": -1.14}, "work_function_eV": {"the_layer_alone": 3.41, "with_it": 3.21}, "wavenumbers_cm-1": "167i 38 48 62 66 74 80 86 103 112 113 144 168 185 209 225 226 245 261 315 343 382 429 439 442 491 531 549 571 784 926 1002 1047 1067 1083 1112 1132 1182 1340 1370 1389 1405 1413 1419 1421 1432 1443 1489 1501 1730 1848 2864 2884 2922 2926 2940 2946 3004 3009 3039", "to_the_nearest_spectators_Å": ["O20–H(l) 2.59", "N12–H(l) 2.63", "C2–C(l) 3.35"], "structure_Å": "Rh1 0.00 0.00 2.10; C2 2.61 -1.41 3.46; H3 2.78 -1.90 2.49; H4 3.59 -1.02 3.80; H5 2.25 -2.17 4.18; N6 1.67 -0.33 3.27; C7 1.20 0.45 4.25; C8 1.66 0.41 5.67; H9 2.68 0.00 5.75; H10 1.65 1.42 6.11; H11 0.99 -0.22 6.27; N12 0.22 1.23 3.78; C13 -0.72 1.89 4.64; H14 -0.21 2.56 5.36; H15 -1.39 2.51 4.03; H16 -1.35 1.19 5.22; C17 -0.16 -2.70 1.74; O18 -0.13 -3.18 2.81; C19 -1.95 0.29 1.98; O20 -2.81 0.30 2.81; Rh(s) -0.21 -1.86 0.09; Rh(s) -1.62 0.51 0.07; Rh(s) 1.14 0.52 -0.11; H(l) -5.36 -0.03 3.17; H(l) 1.30 3.52 3.10; C(l) 4.94 -3.70 2.75"}}, "notes": ["Rh(Me-amd)(CO)2* is bound differently on the clean face (Rh to 3 Rh; N to 1 Rh; C to 3 Rh; C to 1 Rh), so the two faces' values are of unlike states.", "Where a top lies below the reactants or the products, the barrier is only the rise to the higher of those."], "notes_on_the_results": {"doubts": ["Rh(Me-amd)(CO)2* on the clean face has a ligand that touches its Rh only by another atom than the usual C, which is 2.60 Å away."]}, "run_times": ["a search for a fragment's layers with the learned potential PET-MAD (220 atoms): 6,507 s on 16 vCPUs (AMD EPYC).", "anneals by molecular dynamics, and relaxations with a learned potential, and not DFT (145 atoms): 145 s on one shared H100.", "relaxations with a learned potential, and not DFT (145 atoms): 2 s on one shared H100.", "rev-vdW-DF2 relaxation of a slab in our DFT code, 4 runs (145 atoms): 470 to 883 s each on 16 vCPUs (AMD EPYC).", "rev-vdW-DF2 single point on a slab in our DFT code, with a search for lower electronic states, 3 runs (145 to 165 atoms): 60 to 1,149 s each on 16 vCPUs (AMD EPYC).", "a search for a fragment's poses with the learned potential PET-MAD (120 atoms): 2,304 s on 16 vCPUs (AMD EPYC).", "a search for a step's saddles with the learned potential PET-MAD, 2 runs (120 to 165 atoms): 1,430 to 4,892 s each on 16 vCPUs (AMD EPYC, Intel Xeon).", "a search for a fragment's poses among spectators with the learned potential PET-MAD (165 atoms): 1,945 s on 16 vCPUs (AMD EPYC).", "rev-vdW-DF2 search for a saddle and its ends in our DFT code, with the learned potential PET-MAD choosing the steps (165 atoms): 3,082 s on 16 vCPUs (Intel Xeon).", "r²SCAN+rVV10 single point on a slab in our DFT code, with a search for lower electronic states, 2 runs (145 to 165 atoms): 341 to 556 s each on 16 vCPUs (AMD EPYC, Intel Xeon).", "optB88-vdW single point on a slab in our DFT code, with a search for lower electronic states, 2 runs (145 to 165 atoms): 259 to 262 s each on 16 vCPUs (AMD EPYC, Intel Xeon).", "RPBE single point on a slab in our DFT code, with a search for lower electronic states, 2 runs (145 to 165 atoms): 73 to 138 s each on 16 vCPUs (AMD EPYC, Intel Xeon).", "rev-vdW-DF2 force constants of an adsorbate by finite differences in our DFT code, 4 runs (165 atoms): 1,240 to 2,198 s each on 16 vCPUs (AMD EPYC, Intel Xeon)."]}